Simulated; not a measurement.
{"formula": "CaAg2ZrF8", "space_group": "I-4", "property": "surface energy and band edges", "of": {"face": "(1 0 3)", "terminations": ["half a plane of F, with 2 F at 0.18 Å beneath it as cut", "half a plane of F, with AgF at 0.29 Å beneath it as cut"]}, "method": {"name": "r²SCAN on a slab", "program": "dft"}, "notes": ["The cut leaves half of one plane on each side, and a face that ends in a whole plane can have very different values.", "The slab's two sides differ, so its energy and stress are their means, and any pair of numbers is in the order of the terminations.", "The slab is bare and stoichiometric. A learned potential (PET-OMat) chose its cut.", "The remaining notes are on the crystal's structure and ground state.", "r²SCAN puts Cu's and Ag's filled d levels too high, so such a compound's gap is typically 1 to 2 eV too narrow, and can close."], "caution": "Some of these results are doubtful; see the notes after them.", "structure": {"cell": {"a": 5.786, "c": 10.051}, "sites": [["Ag", "2a", 0, 0, 0], ["Ag", "2c", 0, 0.5, 0.25], ["Ca", "2b", 0, 0, 0.5], ["Zr", "2d", 0, 0.5, 0.75], ["F", "8g", 0.1566, 0.3341, 0.9172], ["F", "8g", 0.1869, 0.2121, 0.679]], "relaxed_in": "r²SCAN", "starting_structure": "a calculated one, made by putting other elements into a structure from the Materials Project or the Crystallography Open Database and relaxing it with the learned potential PET-OMat", "slab": {"atoms": 144, "thickness_A": 17.4, "surface_cell": {"a": 10.44, "b": 11.57, "gamma": 73.9}}}, "values": {"mean_surface_energy_J_per_m2": null, "ionisation_energy_eV": null, "electron_affinity_eV": null}, "ground_state": {"method": "r²SCAN", "program": "dft", "energy_above_hull_meV_per_atom": 36, "magnetic_order": "none"}, "notes_on_the_results": {"notes": ["As cut, the slab has an electric field inside, from a polar cut or from charge that passes between its sides, and it wasn't relaxed. Another termination of this face needn't have one. Such a field tilts a slab's levels, and makes its energy depend on its thickness. So its figures are unreliable, and none is given as a value.", "The cut breaks 6.0 Ca–F (2.36 to 2.43 Å), 4.3 Ag–F (2.29 to 2.30 Å) and 4.3 Zr–F (2.11 to 2.14 Å) bonds per nm², for the two new faces together."], "on_the_method": {"known_error": "None applies, since it gives no value."}}, "run_times": {"this_property": ["The learned potential PET-OMat, first guess at the structure, which DFT may not use (12 atoms): 8 s on 4 vCPUs (Intel Xeon).", "The learned potential PET-OMat, screening and relaxations of candidate slabs, 5 runs (at most 128 atoms): from 1.9 min (1 face) to 8.2 min (12 faces) on 16 vCPUs, summing to 20 min.", "r²SCAN single point, 21 runs: from 6 s (48 atoms, 4 k-points, cell with vacuum) to 15 min (72 atoms, 60 k-points, cell with vacuum) on 16 vCPUs, summing to 58 min.", "r²SCAN single point, 6 runs: from 20 s (12 atoms, 96 k-points) to 53 s (24 atoms, 36 k-points) on 4 vCPUs (Intel Xeon), summing to 3.3 min.", "r²SCAN relaxation in a fixed cell, 4 runs (6 k-points, cell with vacuum): from 34 s (72 atoms, 8 steps) to 1.8 min (72 atoms, 10 steps) on 16 vCPUs, summing to 4.1 min.", "r²SCAN single point with band energies, 2 runs (72 atoms, cell with vacuum): 3.2 min (12 k-points, bands at 20 k-points) and 3.3 min (8 k-points, bands at 18 k-points) on 16 vCPUs (Intel Xeon).", "r²SCAN single point with band energies (12 atoms, 4×4×4 k-mesh, bands at 1 k-point): 16 s on 4 vCPUs (Intel Xeon).", "HSE06 single point with band energies (12 atoms, 4×4×4 k-mesh, bands at 1 k-point): 29 s on 16 vCPUs (AMD EPYC).", "HSE06 single point, 2 runs (48 atoms, cell with vacuum): 81 s (4 k-points) and 2.6 min (6 k-points) on 16 vCPUs (Intel Xeon).", "Together these used 25 vCPU-hours.", "These runs were for 7 cuts of its faces together."]}}